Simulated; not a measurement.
{"formula": "KPbMnCl6", "space_group": "C2/c", "property": "effective masses", "method": {"name": "r²SCAN+U+rVV10 without spin–orbit coupling or phonons, as the bare bands' conductivity masses, averaged over each edge's carriers at 300 K", "program": "The DFT code and BoltzTraP2 26.3.1"}, "notes": ["A carrier's mass is the harmonic mean over directions.", "The distance to the next band is the least at one k-point, among the states within 0.1 eV of the edge.", "A density-of-states mass is that of one band with both spins which would hold as many carriers.", "The moments are held in their order, which a real crystal may have lost at 300 K. Another order, even of nearly the same energy, can halve or double a heavy mass.", "These masses can depend strongly on the U, and with the same U two codes differed by a quarter in one of our tests. Real carriers in such a crystal may hop as small polarons, which are left out.", "Coordinates of k are in the reciprocal axes of the conventional cell.", "The remaining notes are on the crystal's structure and ground state.", "In our tests on five chlorides and bromides, the gap in r²SCAN with a U was up to 1.5 eV too narrow.", "r²SCAN+U+rVV10 can choose the wrong magnetic order, or give one to a crystal that really has none.", "With a U, an order of the d orbitals can distort a crystal far more than it really does."], "caution": "Some of these results are doubtful; see the notes after them.", "values": {"electron_mass_mₑ": 6.8, "electron_masses_by_direction_mₑ": {"at 13° from [101]": 4.0, "along b": 7.6, "at 16° from [10−1]": 17}, "electron_density_of_states_mass_mₑ": 3.7, "effective_density_of_conduction_states_at_300_K_per_cm3": 1.8e+20, "conduction_bottom_at": "zone-boundary point k = (0, 1, 0)", "distance_to_the_next_conduction_band_of_its_spin_eV": 0.0, "distance_to_the_conduction_bottom_of_the_other_spin_eV": 2.65, "hole_mass_mₑ": 4.2, "hole_masses_by_direction_mₑ": {"at 27° from a": 3.0, "along b": 5.0, "along [101]": 5.5}, "hole_density_of_states_mass_mₑ": 2.3, "effective_density_of_valence_states_at_300_K_per_cm3": 8.7e+19, "valence_top_at": "zone-boundary point k = (0, 1, 0)", "distance_to_the_next_valence_band_of_its_spin_eV": 0.0, "distance_to_the_valence_top_of_the_other_spin_eV": 0.2}, "structure": {"cell": {"a": 7.119, "b": 12.156, "c": 12.118, "beta": 92.53}, "sites": [["K", "4a", 0, 0, 0], ["Pb", "4e", 0, 0.3232, 0.25], ["Mn", "4e", 0, 0.667, 0.25], ["Cl", "8f", 0.1243, 0.4663, 0.8678], ["Cl", "8f", 0.1447, 0.1985, 0.8617], ["Cl", "8f", 0.2052, 0.1707, 0.3694]], "relaxed_in": "r²SCAN+U+rVV10 (U = 1.7 eV on Mn)", "starting_structure": "a calculated one from the Alexandria database"}, "ground_state": {"method": "r²SCAN+U+rVV10", "program": "dft", "energy_above_hull_meV_per_atom": 72, "magnetic_order": "ferromagnetic", "kind_of_order_is_decided_in_this_method": false}, "notes_on_the_results": {"notes": ["The gap of these bands, 0.72 eV, is well under HSE06's, 1.68, but HSE06 can overstate the gaps of such compounds, so either may be the nearer.", "The remaining notes are on the crystal's structure and ground state.", "The crystal's relaxation began in space group P-31c with 18 atoms in the primitive cell, and didn't keep that symmetry.", "The magnetic order is undecided, since the lowest states are too close to rank with confidence. The spins lie 7.0 Å or more apart and hardly couple, so they would be paramagnetic at all but the lowest temperatures.", "The gap depends on the order: in r²SCAN+U+rVV10 and on the same k-points, another state, with opposed spins and no net moment, has a gap that is 0.12 eV wider."], "on_the_method": {"known_error": "We have no test on magnets or on bands as narrow as its electrons' and holes', whose masses depend strongly on the functional and the U, and whose real carriers often hop as small polarons."}}, "run_times": {"this_property": ["r²SCAN+U+rVV10 single point with band energies, 5 runs (18 atoms, 108 k-points, spin-polarised): from 33 s (bands at 34 k-points) to 2.0 min (bands at 320 k-points) on 16 vCPUs (Intel Xeon), summing to 6.0 min.", "BoltzTraP2, band interpolation and Boltzmann transport (18 atoms, 8 bands, 292 irreducible k-points): 4 s on 4 vCPUs (Intel Xeon).", "Together these used 97 vCPU-minutes."]}}